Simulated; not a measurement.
{"formula": "La2Mg4PdPt", "space_group": "Amm2", "property": "plasma frequency and Fermi velocity", "method": {"name": "r²SCAN", "program": "The DFT code and BoltzTraP2 26.3.1", "known_error": "In our tests on 28 metals, its plasma frequencies missed the measured ones by 13% in the median and were mostly too high, most of all in the magnets Fe and FeSn, at 1.7 and 2.6 times the measured."}, "notes": ["BoltzTraP2 interpolated the bands from 1328 irreducible k-points. The sums over the Fermi surface are at 300 K, without spin–orbit coupling. The plasma frequency is Drude's, unscreened. All electrons are taken to have one mean free path λ, which isn't calculated. Correlations that make electrons heavier are left out."], "values": {"plasma_frequency_eV": 3.11, "rms_fermi_velocity_1e5_m_per_s": 4.0, "resistivity_times_mean_free_path_1e-16_ohm_m2": 22.4, "lowest_plasma_frequency_eV": 2.0, "highest_plasma_frequency_eV": 4.09, "resistivity_times_mean_free_path_along_best_axis_1e-16_ohm_m2": 14.2, "resistivity_times_mean_free_path_along_worst_axis_1e-16_ohm_m2": 44.4}, "structure": {"cell": {"a": 8.344, "b": 4.327, "c": 10.465}, "sites": [["La", "2a", 0, 0, 0], ["La", "2b", 0.5, 0, 0.12], ["Mg", "4c", 0.1969, 0, 0.7142], ["Mg", "4c", 0.3061, 0, 0.4033], ["Pd", "2a", 0, 0, 0.2819], ["Pt", "2b", 0.5, 0, 0.834]], "relaxed_in": "r²SCAN", "starting_structure": "a calculated one from the Open Quantum Materials Database"}, "ground_state": {"method": "r²SCAN", "program": "dft", "energy_above_hull_meV_per_atom": 1, "magnetic_order": "none"}, "notes_on_the_results": {"notes": ["The plasma frequency is 4.09 eV along b, 2.87 along a and 2.00 along c, with a root mean square of 3.11. On their own k-mesh, these sums have 0.55 states per eV and atom at the Fermi level.", "The resistivity times λ is 14.2 × 10⁻¹⁶ Ω m² along b, 24.4 along a and 44.4 along c, with a harmonic mean of 22.4."]}, "run_times": {"this_property": ["r²SCAN single point with band energies (8 atoms, 240 k-points, bands at 88 k-points): 32 s on 4 vCPUs (AMD EPYC).", "r²SCAN single point with band energies, 6 runs (8 atoms, 240 k-points): from 16 s (bands at 200 k-points) to 41 s (bands at 1,328 k-points) on 16 vCPUs (AMD EPYC), summing to 2.5 min.", "BoltzTraP2, band interpolation and Boltzmann transport, 4 runs (8 atoms, 6 bands): from 4 s (88 irreducible k-points) to 15 s (1,328 irreducible k-points) on 4 vCPUs (AMD EPYC), summing to 27 s.", "Together these used 44 vCPU-minutes."]}}